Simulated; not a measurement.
{"material": "amorphous SiO₂/largely crystalline HfO₂ with an oxide layer of Th", "family": "dipole layers between amorphous silica and largely crystalline hafnia", "design": {"dopant": "Th", "codopant": null, "share": 50}, "added_cations_1e14_per_cm2": {"Th": 7.26}, "method": "Learned potentials made this structure. NEP89 quenched the two films, and PET-MAD relaxed them, and then, with every mass set to 25 u, melted the middle of the stack at 5000 K, held it at 3200 K for 4.5 ps, cooled it to 1400 K in 9 ps and then to 100 K, and relaxed it. r²SCAN at 500 eV (PAW, Γ point, dipole correction) then relaxed it for up to 12 steps, towards 0.12 eV/Å. Atoms tagged 0 stayed where the potentials put them, and those tagged 2 moved as one body. The undoped stacks' and crystalline oxides' values were calculated beforehand in the DFT code, with the same PAW files. A threshold shift is the vacuum step of a blank, which is the same stack with a layer of HfO₂, less this stack's.", "check_against_measurements": "This method missed its check: for six elements, differences between mean shifts were 0.32 V off, where 0.25 was allowed and predicting no change gives 0.44. That supports a large change's direction, and not its size. The other quantities are unchecked. No measured shift was compared for Th.", "limits": "There is no silicon channel, gate metal or fixed charge, and the layer was put at the interface by hand. The potentials have no explicit long-range electrostatics. PET-MAD's energies favour large dipoles more than r²SCAN's do, so it probably exaggerates differences between layers. The slab's free faces can set its gap. The melt's height is fixed by an assumed volume for each oxide, which the added thickness mostly repeats.", "note": "This is one small glass. Its step scatters from glass to glass by 0.6 to 1.2 V, depending on the layer, so only the mean of many is a prediction. A state's shares are as the DFT code divides it among the atoms, and another division would give other shares.", "zero_of_the_shifts": "The blank only adds HfO₂ to HfO₂, which should shift nothing, yet its vacuum step lies 0.26 ± 0.05 V from that of the stack with no layer, for an unknown cause. So the zero of these shifts is unsure by about that much, and those from the blank were mostly more negative than the measured ones.", "threshold_shift_of_all_cells_V": {"mean": -0.469, "standard_error": 0.066, "cells": 127, "mean_from_the_stack_with_no_layer": -0.197}, "r2SCAN": {"vacuum_step_hafnia_less_silica_eV": -1.119, "slab_gap_eV": 4.414, "highest_filled_state_shares": {"O": 0.95, "Si": 0.0, "Hf": 0.04, "Th": 0.0}, "lowest_empty_state_shares": {"O": 0.43, "Si": 0.01, "Hf": 0.08, "Th": 0.48}, "threshold_shift_V": 0.12, "largest_force_left_eV_per_angstrom": 0.692, "dopants": {"Th": {"effective_coordination_number": 5.56, "oxygen_bond_angstrom": 2.331, "share_of_its_oxygens_on_Si": 0.28, "share_of_its_oxygens_on_Hf": 0.55}}, "Si_O_Si_bridges": 43, "oxygens_on_one_Si": 10, "O_O_bonds": 0}, "structure_from_the_learned_potentials": {"cell_angstrom": [10.5, 10.5, 30.0], "elements": "O O Si Si Si Si O Si O O O Si O O O O O O O O Si Si Si Si O O O O O O O Si O O O O O O Si O Si O O O Si Si Si Si O O Si Si Si O O O Si O O O O O O Si Si Si O O O O O O Hf O O O Hf O Hf O O Hf Hf O Hf O O O O Hf O Hf Hf O O O O O O O O O O O O O O O O Hf O O Hf Hf O Hf O O O O Hf Hf Hf O Hf Hf Hf Hf O O O O O O Hf O O O O Hf Hf O O Hf O O O Th O Th Th Th O Th O O O O Th Th Th O O O O O O O", "tags": "010000111110011101010010010000100010011011011011111011111011000100110000112111222221222122211122112221212111111212222112121212211211222112112121111111111111111111111111", "positions_angstrom": [[1.488, 1.186, 7.045], [3.919, 1.217, 10.349], [5.208, 3.607, 6.389], [2.001, 6.512, 8.61], [0.108, 1.765, 7.74], [2.524, 10.424, 6.819], [0.292, 3.497, 11.292], [8.354, 1.095, 11.84], [3.166, 6.882, 14.579], [0.534, 1.51, 15.971], [8.151, 2.705, 11.41], [10.142, 4.735, 8.04], [2.964, 9.984, 8.338], [2.099, 10.256, 17.318], [4.58, 9.199, 9.954], [7.522, 0.978, 13.21], [0.076, 7.246, 5.246], [7.211, 7.888, 10.856], [6.92, 10.474, 6.258], [4.323, 1.388, 12.915], [5.449, 0.636, 6.592], [6.545, 5.991, 6.531], [3.921, 5.573, 11.524], [3.738, 6.014, 6.254], [5.057, 3.62, 8.006], [6.655, 3.75, 9.898], [7.717, 6.801, 5.775], [5.443, 2.107, 5.912], [2.614, 6.814, 5.422], [1.752, 9.341, 5.888], [2.406, 7.508, 9.874], [5.653, 4.68, 9.069], [9.348, 0.839, 7.23], [1.266, 7.563, 7.614], [1.741, 5.292, 16.723], [9.539, 5.99, 7.219], [3.376, 6.123, 7.839], [3.076, 9.619, 11.883], [1.001, 4.857, 11.823], [9.103, 8.836, 6.361], [1.988, 0.732, 16.033], [0.338, 1.694, 9.378], [10.342, 3.314, 7.259], [9.964, 0.984, 11.811], [8.104, 4.101, 10.515], [9.23, 7.217, 6.175], [3.322, 0.787, 11.837], [7.556, 6.865, 12.169], [4.74, 5.388, 10.154], [9.124, 4.38, 9.291], [0.517, 1.914, 11.004], [4.172, 0.146, 9.217], [3.481, 8.364, 10.812], [7.86, 5.359, 11.508], [0.105, 6.099, 11.287], [9.66, 8.495, 10.378], [10.214, 7.634, 11.678], [7.96, 9.428, 8.455], [1.887, 1.51, 11.733], [7.825, 10.494, 10.773], [6.523, 4.466, 5.963], [3.907, 4.44, 5.826], [3.986, 0.092, 6.072], [8.124, 9.049, 10.075], [1.427, 7.761, 5.997], [8.323, 10.082, 7.028], [4.421, 4.694, 12.776], [3.983, 7.19, 11.82], [5.176, 6.732, 6.064], [1.083, 5.178, 8.65], [6.45, 5.825, 8.182], [5.37, 0.556, 8.211], [7.479, 1.9, 20.657], [9.106, 10.064, 17.199], [7.469, 4.31, 22.932], [5.74, 3.036, 20.774], [5.737, 9.726, 19.305], [5.812, 10.023, 17.133], [7.47, 8.091, 24.311], [0.474, 6.844, 22.729], [3.97, 4.316, 22.941], [5.72, 5.427, 23.215], [3.968, 8.094, 24.317], [2.19, 8.257, 20.775], [5.72, 0.183, 23.224], [0.47, 4.315, 22.941], [9.219, 1.545, 24.704], [4.152, 0.668, 18.99], [2.219, 1.55, 24.711], [3.969, 2.846, 24.335], [5.72, 1.547, 24.701], [2.277, 9.736, 19.215], [7.444, 7.184, 20.643], [0.237, 5.928, 19.057], [2.22, 9.242, 24.748], [2.22, 3.995, 24.754], [9.096, 4.846, 17.033], [9.22, 3.047, 20.911], [9.216, 3.99, 24.753], [0.472, 9.569, 22.931], [3.962, 1.597, 22.748], [3.967, 8.618, 19.067], [2.218, 6.8, 24.694], [2.215, 2.951, 20.608], [7.468, 1.592, 22.746], [8.182, 7.468, 16.137], [5.734, 5.752, 21.087], [7.602, 3.208, 18.959], [4.179, 3.201, 18.829], [5.79, 4.563, 19.325], [0.428, 8.539, 18.914], [3.958, 6.845, 22.731], [9.173, 9.734, 19.391], [0.472, 8.092, 24.316], [5.722, 9.238, 24.743], [2.22, 0.188, 23.229], [7.47, 9.565, 22.925], [9.229, 8.269, 20.86], [0.18, 3.276, 18.852], [3.968, 9.569, 22.931], [2.025, 8.45, 14.071], [0.469, 2.845, 24.336], [4.006, 1.888, 20.578], [9.221, 6.795, 24.683], [0.422, 1.915, 20.615], [9.22, 5.426, 23.215], [2.219, 5.432, 23.22], [3.972, 7.162, 20.612], [7.385, 1.485, 16.145], [5.723, 3.992, 24.754], [7.614, 3.912, 14.287], [2.196, 0.461, 20.911], [5.718, 6.798, 24.682], [0.471, 1.597, 22.748], [7.47, 2.843, 24.332], [2.177, 5.741, 20.983], [9.211, 0.461, 21.107], [9.218, 9.236, 24.741], [9.21, 5.733, 21.103], [9.112, 4.556, 19.429], [9.221, 0.182, 23.224], [4.137, 5.839, 19.081], [7.468, 6.839, 22.727], [0.477, 7.192, 20.66], [0.105, 0.748, 19.009], [3.095, 1.949, 16.17], [1.254, 4.782, 13.419], [9.369, 1.966, 17.233], [0.604, 7.921, 15.275], [7.14, 5.445, 15.649], [7.498, 9.662, 15.87], [5.173, 2.066, 16.961], [6.678, 6.674, 13.498], [6.051, 2.892, 13.163], [2.449, 5.032, 11.121], [0.958, 8.284, 12.429], [5.724, 0.471, 21.045], [7.476, 8.566, 19.027], [2.228, 4.547, 18.932], [2.927, 4.759, 14.832], [10.346, 6.837, 16.922], [5.715, 8.28, 20.83], [5.896, 4.398, 17.252], [4.985, 3.421, 15.054], [7.471, 5.823, 19.148], [7.521, 0.618, 19.113], [8.967, 7.513, 12.717], [2.259, 10.3, 14.722]]}, "structure_after_r2SCAN": {"cell_angstrom": [10.5, 10.5, 30.0], "elements": "O O Si Si Si Si O Si O O O Si O O O O O O O O Si Si Si Si O O O O O O O Si O O O O O O Si O Si O O O Si Si Si Si O O Si Si Si O O O Si O O O O O O Si Si Si O O O O O O Hf O O O Hf O Hf O O Hf Hf O Hf O O O O Hf O Hf Hf O O O O O O O O O O O O O O O O Hf O O Hf Hf O Hf O O O O Hf Hf Hf O Hf Hf Hf Hf O O O O O O Hf O O O O Hf Hf O O Hf O O O Th O Th Th Th O Th O O O O Th Th Th O O O O O O O", "tags": "010000111110011101010010010000100010011011011011111011111011000100110000112111222221222122211122112221212111111212222112121212211211222112112121111111111111111111111111", "positions_angstrom": [[1.488, 1.186, 7.045], [3.955, 1.255, 10.323], [5.208, 3.607, 6.389], [2.001, 6.512, 8.61], [0.108, 1.765, 7.74], [2.524, 10.424, 6.819], [0.269, 3.591, 11.24], [8.391, 1.145, 11.86], [3.031, 7.633, 14.515], [-0.2, 2.225, 15.032], [8.14, 2.747, 11.462], [10.142, 4.735, 8.04], [2.964, 9.984, 8.338], [1.2, 11.186, 16.612], [4.558, 9.231, 9.996], [7.562, 0.992, 13.236], [0.076, 7.246, 5.246], [7.229, 7.936, 10.715], [6.92, 10.474, 6.258], [4.43, 1.392, 12.88], [5.449, 0.636, 6.592], [6.545, 5.991, 6.531], [3.892, 5.658, 11.432], [3.738, 6.014, 6.254], [5.057, 3.62, 8.006], [6.626, 3.73, 9.914], [7.717, 6.801, 5.775], [5.443, 2.107, 5.912], [2.614, 6.814, 5.422], [1.752, 9.341, 5.888], [2.38, 7.571, 9.833], [5.653, 4.68, 9.069], [9.348, 0.839, 7.23], [1.266, 7.563, 7.614], [0.869, 6.048, 16.171], [9.539, 5.99, 7.219], [3.376, 6.123, 7.839], [3.012, 9.741, 11.868], [0.989, 4.986, 11.663], [9.103, 8.836, 6.361], [1.302, 1.583, 15.282], [0.317, 1.714, 9.373], [10.342, 3.314, 7.259], [10.006, 1.074, 11.833], [8.092, 4.086, 10.485], [9.23, 7.217, 6.175], [3.335, 0.906, 11.817], [7.565, 6.905, 11.97], [4.779, 5.48, 10.111], [9.092, 4.345, 9.25], [0.529, 2.01, 10.98], [4.172, 0.146, 9.217], [3.403, 8.428, 10.807], [7.871, 5.379, 11.429], [0.088, 6.184, 11.03], [9.68, 8.613, 10.321], [10.225, 7.677, 11.55], [7.96, 9.428, 8.455], [1.953, 1.707, 11.642], [7.853, 10.556, 10.783], [6.523, 4.466, 5.963], [3.907, 4.44, 5.826], [3.986, 0.092, 6.072], [8.15, 9.131, 10.042], [1.427, 7.761, 5.997], [8.323, 10.082, 7.028], [4.384, 4.847, 12.704], [3.917, 7.257, 11.786], [5.176, 6.732, 6.064], [1.083, 5.178, 8.65], [6.45, 5.825, 8.182], [5.37, 0.556, 8.211], [6.304, 2.739, 19.901], [8.113, 10.935, 16.472], [6.324, 5.183, 22.191], [4.617, 3.885, 20.073], [4.585, 10.474, 18.65], [4.663, 10.753, 16.489], [6.324, 8.964, 23.57], [-0.671, 7.717, 21.988], [2.824, 5.189, 22.2], [4.574, 6.3, 22.474], [2.822, 8.967, 23.576], [1.004, 9.131, 20.053], [4.574, 1.055, 22.483], [-0.676, 5.188, 22.2], [8.074, 2.418, 23.963], [3.059, 1.477, 18.352], [1.073, 2.423, 23.97], [2.824, 3.719, 23.594], [4.574, 2.42, 23.96], [1.088, 10.622, 18.502], [6.353, 7.99, 19.875], [-0.831, 6.68, 18.374], [1.074, 10.115, 24.007], [1.074, 4.867, 24.013], [8.209, 5.624, 16.531], [8.026, 3.873, 20.07], [8.07, 4.863, 24.012], [-0.673, 10.442, 22.19], [2.816, 2.47, 22.007], [2.807, 9.45, 18.382], [1.072, 7.673, 23.954], [1.048, 3.756, 19.956], [6.322, 2.465, 22.005], [7.389, 8.126, 15.544], [4.641, 6.588, 20.343], [6.287, 4.046, 18.06], [3.062, 4.021, 18.157], [4.592, 5.462, 18.608], [-0.675, 9.28, 18.097], [2.812, 7.718, 21.99], [8.059, 10.589, 18.596], [-0.674, 8.965, 23.575], [4.576, 10.111, 24.002], [1.074, 1.061, 22.488], [6.324, 10.438, 22.184], [8.113, 9.13, 20.064], [-0.957, 3.944, 18.06], [2.822, 10.442, 22.19], [1.862, 9.076, 13.848], [-0.676, 3.718, 23.595], [2.871, 2.729, 19.906], [8.075, 7.668, 23.942], [-0.734, 2.695, 19.857], [8.074, 6.299, 22.474], [1.074, 6.305, 22.479], [2.784, 8.036, 19.907], [6.324, 1.96, 15.332], [4.577, 4.865, 24.013], [7.546, 4.138, 14.494], [1.101, 1.3, 20.235], [4.572, 7.671, 23.941], [-0.674, 2.47, 22.008], [6.324, 3.716, 23.591], [1.028, 6.608, 20.312], [8.047, 1.32, 20.316], [8.073, 10.108, 24.0], [8.037, 6.57, 20.322], [7.977, 5.344, 18.61], [8.075, 1.055, 22.483], [2.916, 6.679, 18.456], [6.322, 7.712, 21.986], [-0.659, 8.014, 19.924], [-0.792, 1.395, 18.341], [2.302, 2.891, 15.494], [1.198, 5.126, 13.238], [8.519, 2.796, 16.07], [0.281, 8.816, 14.916], [6.378, 6.014, 15.346], [6.461, 10.205, 15.279], [4.363, 2.576, 16.602], [6.512, 6.779, 13.154], [5.996, 3.071, 13.238], [2.449, 5.086, 10.953], [0.977, 8.311, 12.271], [4.597, 1.306, 20.35], [6.355, 9.378, 18.242], [1.09, 5.3, 18.313], [2.71, 5.442, 14.82], [9.602, 7.69, 16.23], [4.609, 9.075, 20.124], [4.44, 5.681, 16.518], [4.77, 3.92, 14.871], [6.336, 6.635, 18.336], [6.285, 1.439, 18.356], [8.971, 7.486, 12.593], [1.917, 11.074, 14.154]]}, "run_times": ["melt and quench of 2 cells with the learned potential PET-MAD, 64 runs (168 atoms): 2,776 to 5,001 s each on 4 vCPUs (AMD EPYC, Intel Xeon).", "r²SCAN relaxation, 127 runs (168 atoms): 162 to 802 s each on 16 vCPUs (AMD EPYC, Intel Xeon).", "HSE06 single point, 4 runs (168 atoms): 509 to 933 s each on 16 vCPUs (AMD EPYC, Intel Xeon)."]}